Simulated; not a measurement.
{"formula": "AgSbSe2F6", "space_group": "C2/c", "property": "surface energy and band edges", "of": {"face": "(1 1 0)", "terminations": ["Se, with Se at 0.09 Å and F at 0.39 Å beneath it as cut", "F, with Ag at 0.09 Å beneath it as cut"]}, "method": {"name": "r²SCAN on a slab", "program": "dft"}, "notes": ["The cut breaks 4.3 Ag–F (2.41 to 2.89 Å) bonds per nm², for the two new faces together.", "The slab's two sides differ, so its energy and stress are their means, and any pair of numbers is in the order of the terminations.", "The slab is bare and stoichiometric. A learned potential (PET-OMat) chose its cut and starting positions, from which r²SCAN relaxed it, with its middle held.", "The values leave out spin–orbit coupling.", "The remaining notes are on the crystal's structure and ground state.", "r²SCAN puts Cu's and Ag's filled d levels too high, so such a compound's gap is typically 1 to 2 eV too narrow, and can close."], "caution": "Some of these results are doubtful; see the notes after them.", "structure": {"cell": {"a": 21.846, "b": 10.665, "c": 10.721, "beta": 118.8}, "sites": [["Ag", "4e", 0, 0.026, 0.25], ["Ag", "8f", 0.1686, 0.4756, 0.6555], ["Sb", "4c", 0.25, 0.25, 0], ["Sb", "4d", 0.25, 0.25, 0.5], ["Sb", "4e", 0, 0.4749, 0.25], ["Se", "8f", 0.0461, 0.1727, 0.6067], ["Se", "8f", 0.0673, 0.1616, 0.0873], ["Se", "8f", 0.1045, 0.0285, 0.5332], ["F", "4e", 0, 0.2974, 0.25], ["F", "4e", 0, 0.6524, 0.25], ["F", "8f", 0.0519, 0.4764, 0.4518], ["F", "8f", 0.0846, 0.474, 0.2407], ["F", "8f", 0.1653, 0.2874, 0.5024], ["F", "8f", 0.1694, 0.1514, 0.8953], ["F", "8f", 0.1931, 0.3803, 0.0102], ["F", "8f", 0.2056, 0.1182, 0.3692], ["F", "8f", 0.2251, 0.3644, 0.3469], ["F", "8f", 0.2397, 0.3202, 0.8277]], "relaxed_in": "r²SCAN", "starting_structure": "a measured one from the Crystallography Open Database", "slab": {"atoms": 120, "thickness_A": 18.6, "surface_cell": {"a": 10.72, "b": 12.16, "gamma": 115.7}}}, "values": {"mean_surface_energy_J_per_m2": null, "ionisation_energy_eV": null, "electron_affinity_eV": null}, "ground_state": {"method": "r²SCAN", "program": "dft", "energy_above_hull_meV_per_atom": 0, "magnetic_order": "none"}, "notes_on_the_results": {"notes": ["More than 3.5 Å below the face, neighbouring atoms move 0.5 Å against each other as the slab relaxes, so it may no longer be a piece of this crystal. So its figures are unreliable, and none is given as a value."], "on_the_method": {"known_error": "None applies, since it gives no value."}}, "run_times": {"this_property": ["The learned potential PET-OMat, first guess at the structure, which DFT may not use (60 atoms): 15 s on 4 vCPUs (Intel Xeon).", "The learned potential PET-OMat, screening and relaxations of candidate slabs, 4 runs: from 4.0 min (at most 128 atoms, 1 face) to 14 min (at most 128 atoms, 12 faces) on 16 vCPUs (AMD EPYC), summing to 32 min.", "r²SCAN single point, 16 runs: from 21 s (60 atoms, 12 k-points) to 10 min (180 atoms, 4 k-points, cell with vacuum) on 16 vCPUs, summing to 47 min.", "r²SCAN single point, 2 runs (180 atoms, cell with vacuum): 23 min (30 k-points) and 25 min (36 k-points) on 32 vCPUs (Intel Xeon).", "r²SCAN relaxation in a fixed cell, 5 runs (4 k-points, cell with vacuum): from 4.4 min (120 atoms, 8 steps) to 12 min (180 atoms, 11 steps) on 16 vCPUs (Intel Xeon), summing to 39 min.", "r²SCAN single point with band energies, 4 runs: from 14 s (60 atoms, 8 k-points, bands at 1 k-point) to 15 min (180 atoms, 4 k-points, bands at 14 k-points, cell with vacuum) on 16 vCPUs (Intel Xeon), summing to 26 min.", "HSE06 single point with band energies (60 atoms, 6 k-points, bands at 1 k-point): 86 s on 32 vCPUs (Intel Xeon).", "HSE06 single point (120 atoms, 4 k-points, cell with vacuum): 11 min on 16 vCPUs (Intel Xeon).", "Together these used 68 vCPU-hours.", "These runs were for 5 cuts of its faces together."]}}